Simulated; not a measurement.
{"formula": "TlH6As3O11", "space_group": "C2/m", "property": "electric field gradients and quadrupole couplings", "method": {"name": "r²SCAN", "program": "dft", "known_error": "In our tests on 74 crystals, 83 quadrupole couplings of various elements lay typically 10% from the measured ones, and within 25% four times in five, though small ones can be far off."}, "notes": ["The gradients are for atoms at rest. Vzz is the tensor's principal value of largest size. A coupling is the size of eQVzz/h, for the isotope's tabulated quadrupole moment Q (Stone, IAEA, INDC(NDS)-0833, 2021). A site's number counts its element's sites in the structure's order.", "Spin–orbit coupling is left out, which can move the gradients at and beside Tl. In our tests it moved some heavy elements' by next to nothing, and Bi's in Bi₂Se₃ by over half.", "We haven't compared a gradient at Tl with measurement, so the known error doesn't cover it.", "Our tests had no ²H. Where water or a CH₃, NH₃ or NH₄ group turns, a measured coupling is an average, and can be far smaller.", "The remaining notes are on the crystal's structure and ground state.", "The gap in r²SCAN is typically 20 to 30% too narrow, by our tests."], "caution": "Some of these results are doubtful; see the notes after them.", "values": {"sites": {"Tl": {"Vzz_1e21_V_per_m2": -10.6, "asymmetry": 0.92}, "H1": {"Vzz_1e21_V_per_m2": 2.65, "asymmetry": 0.1, "isotope": "2H", "quadrupole_coupling_size_MHz": 0.183, "highest_NQR_line_MHz": 0.142}, "H2": {"Vzz_1e21_V_per_m2": 1.94, "asymmetry": 0.22, "isotope": "2H", "quadrupole_coupling_size_MHz": 0.134, "highest_NQR_line_MHz": 0.108}, "H3": {"Vzz_1e21_V_per_m2": 2.89, "asymmetry": 0.15, "isotope": "2H", "quadrupole_coupling_size_MHz": 0.2, "highest_NQR_line_MHz": 0.157}, "H4": {"Vzz_1e21_V_per_m2": 2.32, "asymmetry": 0.2, "isotope": "2H", "quadrupole_coupling_size_MHz": 0.161, "highest_NQR_line_MHz": 0.128}, "As1": {"Vzz_1e21_V_per_m2": 10.5, "asymmetry": 0.29, "Vzz_axis": "towards a neighbouring O", "isotope": "75As", "quadrupole_coupling_size_MHz": 79.0, "highest_NQR_line_MHz": 40.0}, "As2": {"Vzz_1e21_V_per_m2": -5.47, "asymmetry": 0.47, "Vzz_axis": "along a (towards a neighbouring O)", "isotope": "75As", "quadrupole_coupling_size_MHz": 41.1, "highest_NQR_line_MHz": 21.3}, "As3": {"Vzz_1e21_V_per_m2": -8.11, "asymmetry": 0.02, "Vzz_axis": "towards a neighbouring O", "isotope": "75As", "quadrupole_coupling_size_MHz": 61.0, "highest_NQR_line_MHz": 30.5}, "O1": {"Vzz_1e21_V_per_m2": -11.0, "asymmetry": 0.8, "isotope": "17O", "quadrupole_coupling_size_MHz": 6.79, "highest_NQR_line_MHz": 1.86}, "O2": {"Vzz_1e21_V_per_m2": 13.3, "asymmetry": 0.89, "isotope": "17O", "quadrupole_coupling_size_MHz": 8.23, "highest_NQR_line_MHz": 2.22}, "O3": {"Vzz_1e21_V_per_m2": 13.2, "asymmetry": 0.08, "isotope": "17O", "quadrupole_coupling_size_MHz": 8.15, "highest_NQR_line_MHz": 2.44}, "O4": {"Vzz_1e21_V_per_m2": 12.4, "asymmetry": 0.97, "isotope": "17O", "quadrupole_coupling_size_MHz": 7.68, "highest_NQR_line_MHz": 2.04}, "O5": {"Vzz_1e21_V_per_m2": 14.2, "asymmetry": 0.07, "isotope": "17O", "quadrupole_coupling_size_MHz": 8.78, "highest_NQR_line_MHz": 2.63}, "O6": {"Vzz_1e21_V_per_m2": -13.9, "asymmetry": 0.74, "isotope": "17O", "quadrupole_coupling_size_MHz": 8.62, "highest_NQR_line_MHz": 2.38}, "O7": {"Vzz_1e21_V_per_m2": 13.7, "asymmetry": 0.77, "isotope": "17O", "quadrupole_coupling_size_MHz": 8.49, "highest_NQR_line_MHz": 2.33}, "O8": {"Vzz_1e21_V_per_m2": -12.7, "asymmetry": 0.99, "isotope": "17O", "quadrupole_coupling_size_MHz": 7.83, "highest_NQR_line_MHz": 2.07}}}, "structure": {"cell": {"a": 19.807, "b": 9.274, "c": 5.493, "beta": 97.24}, "sites": [["Tl", "4e", 0.25, 0.25, 0], ["H", "4i", 0.0747, 0, 0.6326], ["H", "4i", 0.2559, 0, 0.502], ["H", "8j", 0.0138, 0.357, 0.2397], ["H", "8j", 0.0924, 0.3194, 0.7137], ["As", "4g", 0, 0.1511, 0], ["As", "4i", 0.1272, 0, 0.2736], ["As", "4i", 0.3692, 0, 0.521], ["O", "4i", 0.0126, 0, 0.7927], ["O", "4i", 0.1216, 0, 0.5809], ["O", "4i", 0.2103, 0, 0.2575], ["O", "4i", 0.2944, 0, 0.647], ["O", "4i", 0.437, 0, 0.7255], ["O", "8j", 0.0206, 0.2784, 0.7799], ["O", "8j", 0.0933, 0.1517, 0.1269], ["O", "8j", 0.138, 0.3498, 0.6637]], "relaxed_in": "r²SCAN", "starting_structure": "a calculated one from the Open Quantum Materials Database"}, "ground_state": {"method": "r²SCAN", "program": "dft", "energy_above_hull_meV_per_atom": 0, "magnetic_order": "none"}, "notes_on_the_results": {"notes": ["By Löwdin's projections, As1's p orbital along the axis of Vzz holds 0.64 electrons, and the two across it 0.66 each on average; As2's p orbital along the axis of Vzz holds 0.65 electrons, and the two across it 0.65 each on average; As3's p orbital along the axis of Vzz holds 0.63 electrons, and the two across it 0.66 each on average. These counts move charge from anions to cations, so they compare only between sites with like neighbours, and to about 0.03 electron. In our tests an imbalance of under 0.2 electron followed the gradient poorly.", "Where the asymmetry is near 1, Vzz's sign and axis say little."]}, "run_times": {"this_property": ["r²SCAN single point with electric field gradients (42 atoms, 80 k-points): 8 s on 16 vCPUs (AMD EPYC).", "r²SCAN single point (42 atoms, 80 k-points): 54 s on 16 vCPUs (Intel Xeon).", "Together these used 17 vCPU-minutes."]}}